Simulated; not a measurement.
{"formula": "BN", "space_group": "P6_3/mmc", "property": "point defect", "of": {"defect": "Si on B's site"}, "method": {"name": "r²SCAN+rVV10 supercell at one k-point, searched from several starting structures in PBEsol, corrected for its size, and set against HSE06's band edges", "program": "VASP 6.6.1, with our DFT code for the band edges and the permittivity, and pydefect 0.10.1 for the correction", "known_error": "Twenty donors' levels were 0.15 eV from measured ones on average, but the seven deeper than 0.1 eV were 0.4 off and the worst 1.4; formation energies were 0.5 eV off for Schottky and Frenkel pairs, nearly all in halides, and a like calculation of neutral oxygen vacancies was 0.8 eV off."}, "notes": ["Charges from +1 to −1 were calculated, in a supercell of 80 atoms whose images lie 9.6 Å apart. There, at one mean-value k-point, away from Γ, VASP relaxed eight defect structures with PBEsol, and then, with r²SCAN+rVV10, the best at each charge that the defect held. A relaxation stops, often at its first step in the second functional, once it is predicted to gain under 4 meV more in the first or 8 meV in the second, and that gain is counted. One that runs out of steps may have up to 50 meV left. The size correction (after Kumagai and Oba) uses a static permittivity of 2.6 to 6.0 by axis.", "Only the nearest neighbours are listed, so longer bonds may be left out.", "The remaining notes are on the crystal's structure and ground state.", "The gap in r²SCAN+rVV10 is typically 20 to 30% too narrow, by our tests."], "caution": "Some of these results are doubtful; see the notes after them.", "values": {"stable_charges": null, "transition_levels": null, "formation_energy_with_fermi_level_at_valence_band_top_eV": null, "formation_energy_with_fermi_level_in_mid_gap_eV": null}, "structure": {"cell": {"a": 2.499, "c": 7.006}, "sites": [["B", "2c", "1/3", "2/3", 0.25], ["N", "2b", 0, 0, 0.25]], "relaxed_in": "r²SCAN+rVV10", "starting_structure": "a calculated one from the Materials Project"}, "ground_state": {"method": "r²SCAN+rVV10", "program": "our DFT code", "energy_above_hull_meV_per_atom": 14, "magnetic_order": "none"}, "notes_on_the_results": {"notes": ["The band edges are HSE06's, by our DFT code, 4.8 eV apart. Aligned by the mean electrostatic potential, HSE06's valence-band top lies 0.51 eV below r²SCAN+rVV10's, and its conduction-band bottom 0.26 eV above r²SCAN+rVV10's, whose gap is 3.99 eV with the supercell's settings. Unless it is said below, a deep level stays put while those edges move, so its depth changes by that edge's shift.", "The defect's levels aren't settled, since at a charge of −1 the whole cell rearranged. Started from the same rearrangement, the perfect supercell falls by 0.51 eV in PBEsol, so at the search's rough settings the crystal itself isn't stable.", "The study goes on without counting those runs of the defect, so none of the numbers below is settled. As the Fermi level rises through the gap, the defect's charge goes from +1 to 0, then −1. (+1/0) lies 1.99 eV above the valence-band top and 2.77 eV below the conduction-band bottom. (0/−1) lies 3.74 eV above the valence-band top and 1.03 eV below the conduction-band bottom.", "At a charge of +1, it has 3 N at 1.60 Å, where B had 3 N at 1.44 Å, and lies 0.5 Å off the site. At a charge of 0, with one unpaired electron and 53% of the atoms' spin on one Si, it has 3 N at 1.69 Å, where B had 3 N at 1.44 Å, and lies 0.8 Å off the site. At a charge of −1, it has 3 N at 1.75 Å, where B had 3 N at 1.44 Å, and lies 0.9 Å off the site.", "Formation energy, not settled: 2.91 eV with the Fermi level in mid-gap (0.92 eV at the valence-band top and 1.88 eV at the conduction-band bottom), under the conditions of growth that favour the defect most, with chemical potentials, counted from the elements at 0 K, of 0.00 eV for Si and −0.44 eV for B, in equilibrium with elemental Si and solid Si₃N₄ from the Materials Project.", "At a charge of +1 the defect can capture an electron from the conduction-band bottom, which frees 2.77 eV. Its luminescence isn't settled, since its levels aren't, so these numbers are only for information. The atoms then move, by 2.7 amu^½ Å in mass-weighted distance, and give 1.80 eV to phonons, so the emission peaks at 0.97 eV. Of that relaxation, 0.13 eV is the correction for the cell's size, mostly for the ions' polarisation beyond it. The motion and its forces are only those within the cell. By the forces that set off that motion, the phonons' mean energy is 69 meV, and so the Huang–Rhys factor is 26. That makes the band 0.83 eV wide at half its height in the cold, and 0.89 eV at 300 K. The two states' parabolas cross 0.13 eV up, which is the classical barrier to capture without light. Any error in HSE06's gap passes into these energies.", "At a charge of −1 at least one starting structure didn't settle, or rearranged the whole cell, and is left out.", "These further numbers aren't settled. Another state at a charge of −1 isn't counted, since the whole cell rearranged. If it is counted, then by r²SCAN+rVV10's own states, at +1, 0 and −1, (0/−1) lies 2.01 eV above the valence-band top. A rearranged cell's energy may include the 0.51 eV that the perfect supercell gains too. The formation energy in mid-gap is then 2.54 eV, under the conditions of growth that favour the defect most.", "The remaining notes are on the crystal's structure and ground state.", "The crystal lies 14 meV per atom above another structure of this formula, a measured one (COD 9008997) in space group P6_3/mmc too but with its atoms arranged differently."]}, "run_times": {"this_property": ["Our DFT code, r²SCAN single point, 2 runs (4 atoms): 4 s (324 k-points) and 4 s (1,350 k-points) on 4 vCPUs (AMD EPYC).", "Our DFT code, r²SCAN single point with band energies, 4 runs (4 atoms): from 4 s (324 k-points, bands at 154 k-points) to 4 s (576 k-points, bands at 4 k-points) on 4 vCPUs (AMD EPYC), summing to 16 s.", "Our DFT code, HSE06 single point with band energies (4 atoms, 192 k-points, bands at 3 k-points): 6 s on 16 vCPUs (AMD EPYC).", "Our DFT code, r²SCAN DFPT Γ-point phonons, permittivity and Born charges with their ground state (4 atoms, 324 k-points, 324-point k-mesh for the density and further k-points of its own for the field's response): 9 s on 4 vCPUs (AMD EPYC).", "pydefect, finite-size charge corrections, 9 runs: 1 to 3 s each on 4 vCPUs (AMD EPYC), summing to 18 s.", "Its runs, timed or not, include those on the perfect crystal, and any on an element, but not those behind its hull of competing phases."]}}